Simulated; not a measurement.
{"formula": "Hg2Mo2O7", "space_group": "P2/c", "property": "Bader charges", "method": {"name": "r²SCAN, with Bader's analysis of the density", "program": "our DFT code", "known_error": "In our tests on over 100 crystals, our DFT code's and VASP's mean charges of an element differed by 0.01 e in the median, and by about 0.3 e at most, in perchlorates, where our DFT code's match a calculation with all the electrons."}, "notes": ["Sites are numbered by element in the order of the structure's list, and are given only where an element's atoms differ by 0.05 e or more.", "A Bader charge is not an oxidation state: in a salt it's usually smaller, and in an alloy it also counts how the atoms share the space.", "Our own script averages the atoms' charges, and gives any maximum of the density on a bond between two like atoms of a non-metal or metalloid to those atoms.", "The values leave out spin–orbit coupling.", "The remaining notes are on the crystal's structure and ground state.", "The gap in r²SCAN is typically 20 to 30% too narrow, by our tests."], "values": {"mean_charges_e": {"Hg": 0.68, "Mo": 2.82, "O": -1.0}, "charges_of_unlike_sites_e": {"O1": -1.09, "O2": -0.88, "O3": -0.98, "O4": -1.09}, "mean_basin_volumes_Å3": {"Hg": 25.1, "Mo": 9.1, "O": 14.1}}, "structure": {"cell": {"a": 6.028, "b": 3.982, "c": 14.442, "beta": 104.71}, "sites": [["Hg", "4g", 0.1447, 0.1638, 0.0635], ["Mo", "4g", 0.3109, 0.4717, 0.8158], ["O", "2e", 0, 0.4501, 0.25], ["O", "4g", 0.294, 0.467, 0.4312], ["O", "4g", 0.3099, 0.0363, 0.8042], ["O", "4g", 0.3656, 0.4604, 0.1688]], "relaxed_in": "r²SCAN", "starting_structure": "a calculated one from the Materials Project"}, "ground_state": {"method": "r²SCAN", "program": "our DFT code", "energy_above_hull_meV_per_atom": 0, "magnetic_order": "none"}, "run_times": {"this_property": ["Our DFT code, r²SCAN single point with Bader charges (22 atoms, 120 k-points): 10 s on 16 vCPUs (Intel Xeon)."]}}